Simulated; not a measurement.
{"formula": "CsAuThSe3", "space_group": "Cmcm", "property": "effective masses", "method": {"name": "r²SCAN+rVV10 without spin–orbit coupling or phonons, as the bare bands' conductivity masses, averaged over each edge's carriers at 300 K", "program": "The DFT code and BoltzTraP2 26.3.1", "known_error": "We have no test on the bands of thorium, whose masses depend strongly on the functional."}, "notes": ["A carrier's mass is the harmonic mean over directions.", "The distance to the next band is the least at one k-point, among the states within 0.1 eV of the edge.", "In reality an actinide's 5f bands are much changed by spin–orbit coupling and by correlation, which are left out, so the figures for any edge that is made of them are only a rough guide.", "Coordinates of k are in the reciprocal axes of the conventional cell.", "The remaining notes are on the crystal's structure and ground state.", "The gap in r²SCAN+rVV10 is typically 20 to 30% too narrow, by our tests."], "caution": "Some of these results are doubtful; see the notes after them.", "values": {"electron_mass_mₑ": 1.1, "electron_masses_by_direction_mₑ": {"along a": 0.63, "along b": 1.5, "along c": 1.9}, "electron_density_of_states_mass_mₑ": 1.4, "effective_density_of_conduction_states_at_300_K_per_cm3": 4.1e+19, "conduction_bottom_at": "Γ", "distance_to_the_next_conduction_band_eV": 0.0, "hole_mass_mₑ": 0.87, "hole_masses_by_direction_mₑ": {"along a": 0.36, "along c": 1.4, "along b": 50}, "hole_density_of_states_mass_mₑ": 1.8, "effective_density_of_valence_states_at_300_K_per_cm3": 5.9e+19, "valence_top_at": "Γ", "distance_to_the_next_valence_band_eV": 0.25}, "structure": {"cell": {"a": 4.277, "b": 15.745, "c": 10.93}, "sites": [["Cs", "4c", 0, 0.2533, 0.25], ["Au", "4c", 0, 0.5403, 0.25], ["Th", "4a", 0, 0, 0], ["Se", "4c", 0, 0.9356, 0.25], ["Se", "8f", 0, 0.3759, 0.546]], "relaxed_in": "r²SCAN+rVV10", "starting_structure": "a calculated one from the Open Quantum Materials Database"}, "ground_state": {"method": "r²SCAN+rVV10", "program": "dft", "energy_above_hull_meV_per_atom": 0, "magnetic_order": "none"}, "notes_on_the_results": {"notes": ["HSE06 puts the conduction bottom at zone-boundary point k = (0, 1, 0), so the electrons' masses may differ from these."]}, "run_times": {"this_property": ["r²SCAN+rVV10 single point with band energies, 6 runs (12 atoms, 48 k-points): from 7 s (bands at 34 k-points) to 31 s (bands at 320 k-points) on 16 vCPUs, summing to 2.0 min.", "BoltzTraP2, band interpolation and Boltzmann transport (12 atoms, 8 bands, 631 irreducible k-points): 14 s on 4 vCPUs (AMD EPYC).", "Together these used 33 vCPU-minutes."]}}